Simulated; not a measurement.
{"material": "rutile TiO₂ with 1 Ca for Ti and 2 interstitial H in 16 formula units, in the lowest arrangement found, stress-free", "wanted": "its permittivity, soft modes and gap, as a capacitor's dielectric", "series": ["rutile TiO₂ with 1 Ca for Ti in 16 formula units, made neutral, in the lowest arrangement found, stress-free: what makes it neutral changes", "rutile TiO₂ with 1 M for Ti and 2 interstitial H in 16 formula units, in the lowest arrangement found, stress-free: M changes", "rutile TiO₂ with n times 1 Ca for Ti and 2 interstitial H, in the lowest arrangement found, stress-free: the share changes"], "method": "Plane-wave PAW DFT in VASP 6.6.1 (a patched build, r10), at 0 K and without spin, in a neutral periodic cell, Ti₁₅CaH₂O₃₂. It has a cutoff of 600 eV, mostly the GW potentials, a correction for Pulay stress, and 8 k-points, moved a quarter of a step off Γ. The learned potential PET-MAD relaxed all 294 distinct arrangements of the added and missing atoms. It then searched for distortions from 222 shaken starts, and PBEsol relaxed its lowest 6 minima and went on from the lowest. The arrangements had two searches, of which the second and longer favoured symmetric ones, and replaced the first only if PBEsol put it 3 meV per formula unit lower. Each functional relaxed the atoms and the lattice itself, and went on downhill wherever a vibration at Γ was unstable, alone or with a strain, whose stiffness was taken from the learned potential. So only distortions with this cell's period were tried. Force constants are by central differences: along all 147 directions in PBEsol, and along the soft and polar ones (21 in r²SCAN+rVV10 and 28 in the LDA) in the others, with PBEsol's between the rest. Optical permittivities and Born charges are by perturbation theory, which VASP doesn't have for meta-GGAs. So each permittivity that is labelled r²SCAN+rVV10 has that functional's structure and forces, but PBEsol's optical part and Born charges on that structure. For fields of 1 MV/cm, the atoms are relaxed at fixed strain under the field's forces on their zero-field Born charges, with the symmetry that the field leaves. Gaps are on a finer mesh through Γ. A hybrid's is for the r²SCAN+rVV10 structure, as PBEsol's gap there plus the hybrid's change from it on a coarse mesh. The dielectric-dependent hybrid is PBE0 with its share of exact exchange set to 1 over PBEsol's mean optical permittivity there.", "definitions": "Permittivities are relative and at fixed strain, for one domain with classical ions at 0 K, and have no part from moving walls, hopping defects or carriers. a, b and c are the conventional axes of the ideal rutile structure, as this cell deforms them. Where it shears them, values along a, b and c are along the three perpendicular directions that lie nearest to them. A mean is a third of the trace. A numerical range is for every force constant being 0.1 eV/Å² stiffer or softer, and a permittivity is given as over a value where a direction that carries a dipole is too flat to resolve. The permittivity between two fields is the change in electric displacement over the change in field, each applied to the relaxed cell. An axis's soft mode is the lowest transverse vibration that gives at least a tenth of the ions' permittivity along it, or else the one that gives most. Where several give about a tenth, a slight change in the forces can change which that is. A negative frequency is an imaginary one. A polar distortion is one that allows a polarisation which the ions on their ideal sites wouldn't, and may be only a dopant's off-centring. Shifts are from the nearest ideal sites, less the anions' mean shift. Their polarisation has no part from the electrons, and includes that of the atoms that move around a dopant or vacancy, which isn't ferroelectricity. Space groups hold within 0.012 Å, and coordinations are Hoppe's effective ones. A cell's framework is the bonds of the cations on Ti's sites, up to 1.3 times each one's mean length. The cell counts as its phase while it keeps most of the ideal framework's bonds, gains few others, and keeps roughly its shape, so it may be tilted, distorted, or rebuilt around a dopant.", "known_errors": ["Against measurements, where the first method is judged by marks that were set beforehand. In these checks alone, a cell with any polar distortion counts as having a 1/ε of 0, since none of the measured crystals is ferroelectric.", "1/ε of rutile, anatase, SnO₂ and GeO₂ at room temperature, in r²SCAN+rVV10, PBEsol and the LDA: 7 values are off by a mean 27%, 31% and 21%, or with signs −23%, −31% and −19% (mark 20%). That misses.", "1/ε of rutile, titanates and BaZrO₃ under 50 K, in r²SCAN+rVV10, PBEsol and the LDA: 6 values are off by a mean 32%, 49% and 31%, or with signs −27%, −49% and −2.7% (mark 20%). That misses.", "1/ε between undoped oxides or their axes, in r²SCAN+rVV10, PBEsol and the LDA: 20 changes are off by 23%, 24% and 26% of their mean size (mark 50%); the sign is right in 20, 20 and 20 of 20 (mark 80%). That passes. Scored again afterwards, with each polar cell's own permittivity: 20 changes are off by 24%, 26% and 26% of their mean size; the sign is right in 20, 19 and 20 of 20.", "1/ε with doping or alloying, in rutile, perovskites and MgO, where Al in rutile has only a sign, in r²SCAN+rVV10, PBEsol and the LDA: 7 changes are off by 132%, 122% and 136% of their mean size (mark 50%); the sign is right in 8, 5 and 7 of 10 (mark 80%). That misses. Scored again afterwards, with each polar cell's own permittivity: 7 changes are off by 62%, 72% and 63% of their mean size; the sign is right in 8, 6 and 7 of 10.", "SrTiO₃'s permittivity between ±1 MV/cm at room temperature, from a fit that is probably extrapolated, and which of two directions in rutile a field lowers more, in r²SCAN+rVV10, PBEsol and the LDA: 1 value is off by 39%, 54% and 17%, or with signs 39%, 54% and 17% (mark 30%); the sign is right in 1, 1 and 1 of 1 (mark 100%). That misses.", "Undoped oxides' soft modes at room temperature, in r²SCAN+rVV10, PBEsol and the LDA: 11 values are off by a mean 17%, 27% and 15%, or with signs −14%, −27% and −9% (mark 15%). That misses.", "Undoped oxides' lattice constants at room temperature, in r²SCAN+rVV10, PBEsol and the LDA: 12 values are off by a mean 0.2%, 0.3% and 1.2%, or with signs −0.2%, −0.3% and −1.2% (mark 0.5%). That passes.", "Undoped oxides' optical permittivity, which for the first method is PBEsol's on its structure, in r²SCAN+rVV10, PBEsol and the LDA: 7 values are off by a mean 15%, 16% and 15%, or with signs 15%, 16% and 15% (mark 10%). That misses.", "Undoped oxides' gaps, mostly optical ones, in HSE06, the dielectric-dependent hybrid, r²SCAN+rVV10, PBEsol and the LDA: 18 values are off by a mean 8%, 6%, 29%, 42% and 40%, or with signs −2.6%, 3.0%, −29%, −42% and −40% (mark 10%); 11 changes are off by 38%, 20%, 38%, 48% and 43% of their mean size (mark 50%); the sign is right in 10, 11, 10, 9 and 10 of 11 (mark 80%). That passes.", "Undoped rutile TiO₂ is much too soft here. Its permittivity in r²SCAN+rVV10 is about 270 along a and 440 along c, against a measured 90 and 167 at room temperature, and 115 and 251 at 4 K (Samara and Peercy). So it probably turns polar too readily with strain or dopants. In PBEsol even the stress-free crystal distorts, by its vibration at (½, ½, ¼), which the real one doesn't.", "A ferroelectric cell's permittivity is that of one frozen domain. So a dopant or strain that makes it more polar can lower it here, and yet raise it at room temperature, by bringing the Curie point nearer. No such permittivity has a check against measurements.", "A finer k-mesh moved a soft mode's force constant by up to 0.1 eV/Å² in rutile, anatase and SrTiO₃, which is about 3% of a permittivity of 100, and 30% of one of 1,000. Equivalent axes can differ by as much. Four cases were repeated whole on finer meshes, which moved their gaps by under 1%.", "In the first 63 repeats in Quantum ESPRESSO, with other potentials, PBEsol's 1/ε differed by a median 3%. Soft crystals differed more: KTaO₃'s permittivity was about 330 here and 2,500 there, and BaO's 109 and 75.", "A doped cell is one arrangement, and not an average over them. So the arrangement, and the cell's shape, can decide the sign of a change, and of a trend with the share.", "The learned potential slightly favours polar forms. Of the first 135 cells that were searched again from another seed, two ended lower, by 1 and 4 meV per formula unit. "], "static_permittivity_along_a_b_c": {"r²SCAN+rVV10": [98.2, 108, 158], "PBEsol": [110, 120, 197], "LDA": [96.0, 93.0, 142]}, "mean_static_permittivity": {"r²SCAN+rVV10": 122, "PBEsol": 142, "LDA": 110}, "principal_static_permittivities": {"r²SCAN+rVV10": [90.4, 116, 158], "PBEsol": [99.5, 129, 198], "LDA": [84.7, 104, 142]}, "optical_permittivity_along_a_b_c": {"PBEsol on the r²SCAN+rVV10 structure": [6.67, 6.66, 7.72], "PBEsol": [6.63, 6.62, 7.7], "LDA": [6.83, 6.77, 7.8]}, "along c (the most polarisable axis in PBEsol)": {"static_permittivity's_numerical_range": {"r²SCAN+rVV10": [151, 166], "PBEsol": [185, 211], "LDA": [136, 148]}, "permittivity_between_fields_of_±1_MV_per_cm": {"r²SCAN+rVV10": 153, "PBEsol": 190, "LDA": 139}, "polarisation_gained_in_each_field_uC_per_cm2": {"r²SCAN+rVV10": [12.57, 14.28], "PBEsol": [14.86, 18.65], "LDA": [11.73, 12.68]}, "energy_stored_in_each_field_J_per_cm3": {"r²SCAN+rVV10": [6.04, 7.14], "PBEsol": [7.04, 9.49], "LDA": [5.74, 6.35]}}, "soft_mode_along_a_b_c_per_cm": {"r²SCAN+rVV10": [161, 83, 86], "PBEsol": [105, 112, 77], "LDA": [169, 168, 151]}, "its_share_of_the_ions'_permittivity": {"r²SCAN+rVV10": [0.1, 0.13, 0.11], "PBEsol": [0.1, 0.1, 0.11], "LDA": [0.35, 0.37, 0.4]}, "the_cell's_lowest_and_highest_optical_vibration_per_cm": {"PBEsol": [66, 3258]}, "gap_eV": {"r²SCAN+rVV10": 2.39, "PBEsol": 2.07, "LDA": 2.05, "HSE06": 3.58, "dielectric-dependent hybrid": 3.32}, "dielectric-dependent_hybrid's_share_of_exact_exchange": 0.143, "space_group": {"r²SCAN+rVV10": "P1, whose arrangement is itself polar", "PBEsol": "P1, whose arrangement is itself polar", "LDA": "P1, whose arrangement is itself polar"}, "a_b_c_A": {"r²SCAN+rVV10": [4.695, 4.567, 2.993], "PBEsol": [4.705, 4.57, 2.983], "LDA": [4.667, 4.506, 2.961]}, "angles_deg": {"r²SCAN+rVV10": [90.1, 89.9, 91.4], "PBEsol": [90.1, 89.9, 91.5], "LDA": [90.1, 89.9, 91.3]}, "volume_per_formula_unit_A3": {"r²SCAN+rVV10": 32.08, "PBEsol": 32.06, "LDA": 31.12}, "mean_polar_shift_of_Ti_along_a_b_c_A": {"r²SCAN+rVV10": [0.028, -0.004, 0.001], "PBEsol": [0.032, -0.007, 0.004], "LDA": [0.021, -0.001, 0.0]}, "polarisation_of_the_ions'_shifts_by_formal_charges_uC_per_cm2": {"r²SCAN+rVV10": 5.4, "PBEsol": 6.4, "LDA": 4.4}, "what_explains_them_in_r²SCAN+rVV10": {"by_element": {"Ti": {"mean_bond_A": 1.947, "shortest_bond_A": 1.809, "coordination": 5.6, "largest_shift_A": 0.23, "mean_PBEsol_born_charge_along_a_b_c_e": [5.91, 5.84, 7.09]}, "Ca": {"mean_bond_A": 2.222, "shortest_bond_A": 2.195, "coordination": 6.0, "largest_shift_A": 0.1, "mean_PBEsol_born_charge_along_a_b_c_e": [2.81, 2.71, 2.87]}, "O": {"largest_shift_A": 0.36, "mean_PBEsol_born_charge_along_a_b_c_e": [-2.89, -2.87, -3.44]}, "H": {"mean_bond_A": 0.98, "shortest_bond_A": 0.979, "coordination": 1.0, "largest_shift_A": 0.24, "mean_PBEsol_born_charge_along_a_b_c_e": [0.51, 0.8, 0.42]}}, "framework's_bonds": {"ideal": 96, "lost": 0, "new": 0}, "valence_edge": {"over_the_mean_potential_at_the_oxygen_cores_eV": 122.61, "elements'_shares": {"O": 0.98}}, "conduction_edge": {"over_the_mean_potential_at_the_oxygen_cores_eV": 125.0, "elements'_shares": {"Ti": 0.95, "O": 0.05}}}, "changes": {"from": "rutile TiO₂, stress-free", "1000 over the mean static permittivity": {"r²SCAN+rVV10": 5.1, "PBEsol": 4.9, "LDA": 5.0, "methods_agree_on_the_sign": "yes"}, "the permittivity between fields of ±1 MV/cm along the most polarisable axis": {"r²SCAN+rVV10": -151.0, "PBEsol": -225.0, "LDA": -133.0, "methods_agree_on_the_sign": "yes"}, "the gap, in eV": {"r²SCAN+rVV10": 0.18, "PBEsol": 0.2, "LDA": 0.21, "HSE06": 0.18, "dielectric-dependent hybrid": 0.32, "methods_agree_on_the_sign": "yes"}}, "r²SCAN+rVV10_structure": {"cell_A": [[4.642, 4.504, 5.987], [4.63, 4.512, -5.985], [-4.76, 4.629, -5.994]], "fractional_positions": {"Ti": "0.1172 0.3658 0.0014; 0.9919 0.0026 0.9929; 0.3732 0.1350 0.9869; 0.1249 0.8882 0.4739; 0.0068 0.4958 0.5064; 0.3840 0.6179 0.5128; 0.2356 0.2618 0.4791; 0.6223 0.3875 0.4897; 0.4984 0.0127 0.4762; 0.2529 0.7448 0.0301; 0.6278 0.8521 0.0273; 0.5096 0.4898 0.0114; 0.8686 0.6409 0.9799; 0.7422 0.2546 0.9905; 0.7635 0.7546 0.5045", "Ca": "0.8871 0.1248 0.5082", "O": "0.1441 0.0743 0.5188; 0.2223 0.2769 0.6949; 0.4933 0.0401 0.7045; 0.0160 0.4614 0.3086; 0.1019 0.5883 0.0176; 0.2688 0.2208 0.2973; 0.1467 0.1548 0.9921; 0.3497 0.3416 0.0058; 0.5982 0.0912 0.0066; 0.0348 0.9479 0.8372; 0.2559 0.7068 0.7998; 0.1511 0.6532 0.4918; 0.3600 0.8420 0.5100; 0.5200 0.4677 0.8016; 0.2289 0.7786 0.2064; 0.3933 0.4091 0.4906; 0.6008 0.5977 0.5096; 0.7664 0.2110 0.8049; 0.4780 0.5315 0.1929; 0.6221 0.1713 0.4885; 0.8434 0.3711 0.5173; 0.7159 0.2908 0.1724; 0.9736 0.0371 0.1895; 0.7333 0.7887 0.6938; 0.9878 0.5351 0.7046; 0.5303 0.9727 0.3043; 0.3969 0.9018 0.9955; 0.7720 0.7159 0.3050; 0.6395 0.6596 0.9832; 0.8506 0.8375 0.0150; 0.8922 0.4097 0.9843; 0.9110 0.8840 0.4852", "H": "0.5803 0.1034 0.7252; 0.1652 0.6475 0.7738"}}, "run_times": ["a search with the learned potential PET-MAD, 2 runs (50 atoms): 287 to 854 s each on 16 vCPUs (AMD EPYC, Intel Xeon).", "a search with the learned potential PET-MAD, 2 runs (50 atoms): 575 to 747 s each on 32 vCPUs (AMD EPYC).", "PBEsol relaxation in VASP, 13 runs (50 atoms): 289 to 1,292 s each on 32 vCPUs (AMD EPYC, Intel Xeon).", "PBEsol forces on displaced atoms in VASP, 32 runs (50 atoms): 1,243 to 2,509 s each on 32 vCPUs (AMD EPYC, Intel Xeon).", "r²SCAN+rVV10 relaxation in VASP, 4 runs (50 atoms): 896 to 2,384 s each on 32 vCPUs (AMD EPYC).", "PBEsol permittivity and Born charges by perturbation theory in VASP, 3 runs (50 atoms): 2,039 to 3,723 s each on 32 vCPUs (AMD EPYC, Intel Xeon).", "r²SCAN+rVV10 forces on displaced atoms in VASP, 17 runs (50 atoms): 847 to 2,139 s each on 32 vCPUs (AMD EPYC, Intel Xeon).", "r²SCAN+rVV10 relaxation under constant forces in VASP, 4 runs (50 atoms): 1,389 to 2,818 s each on 32 vCPUs (AMD EPYC, Intel Xeon).", "r²SCAN+rVV10 levels on a fine mesh in VASP (50 atoms): 1,167 s on 32 vCPUs (Intel Xeon).", "PBEsol relaxation under constant forces in VASP, 2 runs (50 atoms): 1,034 to 1,054 s each on 32 vCPUs (AMD EPYC).", "PBEsol levels on a fine mesh in VASP, 3 runs (50 atoms): 746 to 773 s each on 32 vCPUs (AMD EPYC).", "LDA relaxation in VASP, 2 runs (50 atoms): 600 to 1,243 s each on 32 vCPUs (AMD EPYC).", "LDA forces on displaced atoms in VASP, 10 runs (50 atoms): 446 to 1,850 s each on 32 vCPUs (AMD EPYC, Intel Xeon).", "LDA permittivity and Born charges by perturbation theory in VASP (50 atoms): 4,033 s on 32 vCPUs (AMD EPYC).", "LDA relaxation under constant forces in VASP, 2 runs (50 atoms): 722 to 746 s each on 32 vCPUs (AMD EPYC).", "LDA levels on a fine mesh in VASP (50 atoms): 1,054 s on 32 vCPUs (AMD EPYC).", "HSE06 single point in VASP, 2 runs (50 atoms): 1,239 to 2,644 s each on 32 vCPUs (AMD EPYC).", "dielectric-dependent hybrid single point in VASP (50 atoms): 1,667 s on 32 vCPUs (Intel Xeon)."]}